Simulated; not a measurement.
{"formula": "V2Cr4Ga3C3", "space_group": "C2/c", "property": "Bader charges", "method": {"name": "r²SCAN, with Bader's analysis of the density", "program": "our DFT code", "known_error": "In our tests on over 100 crystals, our DFT code's and VASP's mean charges of an element differed by 0.01 e in the median, and by about 0.3 e at most, in perchlorates, where our DFT code's match a calculation with all the electrons."}, "notes": ["A Bader charge is not an oxidation state: in a salt it's usually smaller, and in an alloy it also counts how the atoms share the space.", "Our own script averages the atoms' charges, and gives any maximum of the density on a bond between two like atoms of a non-metal or metalloid to those atoms.", "Electrons between the atoms, as in an electride, count as an atom's unless the density has a maximum there.", "The remaining notes are on the crystal's structure and ground state.", "r²SCAN puts the magnetic metals Cr, Fe and Co too low in energy beside many of their compounds, so one that has been made can seem unstable, most of all where that element is among its competing phases.", "A non-collinear magnetic order, of which none was calculated, may be lower.", "r²SCAN can give a metal moments that are too large, or that the real one lacks, and can choose the wrong order."], "caution": "The crystal's structure or ground state is in some doubt; see the notes after the results.", "values": {"mean_charges_e": {"V": 1.26, "Cr": 0.93, "Ga": -0.46, "C": -1.62}, "mean_basin_volumes_Å3": {"V": 9.3, "Cr": 9.7, "Ga": 16.8, "C": 10.0}}, "structure": {"cell": {"a": 8.696, "b": 5.035, "c": 12.928, "beta": 103.06}, "sites": [["V", "8f", 0.055, 0.0859, 0.9117], ["Cr", "8f", 0.1108, 0.4152, 0.0851], ["Cr", "8f", 0.2202, 0.4131, 0.415], ["Ga", "4e", 0, 0.5696, 0.25], ["Ga", "8f", 0.1748, 0.0917, 0.2498], ["C", "4c", 0.25, 0.25, 0], ["C", "8f", 0.0825, 0.2473, 0.5]], "relaxed_in": "r²SCAN", "starting_structure": "a calculated one from the Open Quantum Materials Database"}, "ground_state": {"method": "r²SCAN", "program": "our DFT code", "energy_above_hull_meV_per_atom": 23, "magnetic_order": "antiferromagnetic"}, "notes_on_the_results": {"notes": ["The remaining notes are on the crystal's structure and ground state.", "Against the structure on which the magnetic orders were first compared, the lowest one's relaxation strains the crystal by up to 1.3% and shifts atoms by up to 0.04 Å."]}, "run_times": {"this_property": ["Our DFT code, r²SCAN single point with Bader charges (48 atoms, 180 k-points, spin-polarised): 3.0 min on 16 vCPUs (AMD EPYC)."]}}